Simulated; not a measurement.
{"formula": "Mg2PtAl6", "space_group": "P-3m1", "property": "relaxed structure and formation energy", "method": {"name": "r²SCAN", "program": "dft", "known_error": "On alloys and other crystals with few anions or none in our tests, it missed measured formation enthalpies by 0.05 eV per atom and volumes by 1.5% on average. Its competing phases and elements may have used any of our builds. Put on one zero, their energies agreed within 0.13 meV per atom in nine of ten, but about one magnetic run in fifty ended in another state."}, "notes": ["A learned potential took the relaxation's first steps, and DFT finished it. No distortion of lower symmetry was looked for, except any that an order of spins or orbitals brings, so the crystal may be unstable against one.", "The values with spin–orbit coupling rest on a further run, with no atom moved. All the others leave it out.", "The hull is built from a list of measured and predicted phases of these elements, in the same method. Most of those were relaxed by a learned potential and then loosely by DFT, which in a few left the potential's cell as it was.", "In our tests the cohesive energies of 22 transition metals missed by 0.4 eV per atom on average, and a compound carries its elements' errors in proportion.", "The states at the Fermi level are averaged over about 0.1 eV.", "The formation energy is relative to hcp Mg, fcc Pt and fcc Al.", "Our list of phases has no other structure of this formula, so none was compared."], "structure": {"cell": {"a": 5.431, "c": 6.249}, "sites": [["Mg", "2d", "1/3", "2/3", 0.0894], ["Pt", "1a", 0, 0, 0], ["Al", "6i", 0.1685, 0.8315, 0.6738]], "relaxed_in": "r²SCAN", "before_relaxation": {"source": "a calculated one from the Alexandria database", "space_group": "P-3m1", "cell": {"a": 5.448, "c": 6.321}, "sites": [["Mg", "2d", "1/3", "2/3", 0.0918], ["Pt", "1a", 0, 0, 0], ["Al", "6i", 0.1692, 0.8308, 0.6755]]}}, "values": {"formation_energy_eV_per_atom": -0.263, "energy_above_hull_meV_per_atom": 99, "cohesive_energy_eV_per_atom": 3.67, "band_gap_eV": 0.0, "states_at_fermi_level_per_eV_per_atom": 0.32, "unenhanced_sommerfeld_coefficient_mJ_per_K2_per_mol_of_atoms": 0.76, "density_g_per_cm3": 4.22, "volume_Å3_per_atom": 17.73, "magnetic_order": "none", "formation_energy_with_spin_orbit_eV_per_atom": -0.259, "band_gap_with_spin_orbit_eV": 0.0, "states_at_fermi_level_with_spin_orbit_per_eV_per_atom": 0.32, "dimensions_of_bonding": 3, "is_polar": false, "nearest_neighbours_Å": {"Pt–Al": 2.58, "Mg–Al": 3.02}, "neighbours": {"Mg": "9 Al (3 at 3.02 and 6 at 3.09 Å), 3 Pt at 3.18 Å and 3 Mg at 3.33 Å", "Pt": "6 Al at 2.58 Å and 6 Mg at 3.18 Å [icosahedron]", "Al": "1 Pt at 2.58 Å, 6 Al (4 at 2.69 and 2 at 2.75 Å) and 3 Mg (1 at 3.02 and 2 at 3.09 Å)"}, "lowest_mixture_of_other_formulas": [{"formula": "Mg2PtAl3", "space_group": "P6_3/mmc", "share_of_atoms": 0.667, "formation_energy_eV_per_atom": -0.542, "structure_is_from": "Alexandria"}, {"formula": "Al", "share_of_atoms": 0.333}], "energy_above_that_mixture_meV_per_atom": 99}, "notes_on_the_results": {"notes": ["No moments survive from a start with parallel spins."]}, "run_times": {"relaxation_and_ground_state": ["The learned potential PET-MAD, first guess at the structure, which DFT may not use (9 atoms): 17 s on 4 vCPUs (AMD EPYC).", "r²SCAN single point, 4 runs (9 atoms): from 7 s (288 k-points, light settings) to 11 s (288 k-points, spin-polarised, light settings) on 4 vCPUs (Intel Xeon), summing to 35 s.", "r²SCAN relaxation, 2 runs (9 atoms): 6 s (648 k-points, 4 steps) and 7 s (288 k-points, 6 steps) on 16 vCPUs (Intel Xeon).", "r²SCAN single point with band energies (9 atoms, 7×7×7 k-mesh, bands at 189 k-points): 6 s on 16 vCPUs (Intel Xeon).", "r²SCAN single point with density of states (9 atoms, 135 k-points, 1,080-point k-mesh for the density of states): 7 s on 4 vCPUs (AMD EPYC).", "r²SCAN+SOC single point with density of states (9 atoms, 135 k-points, 1,080-point k-mesh for the density of states): 12 s on 16 vCPUs (Intel Xeon).", "Together these used 12 vCPU-minutes."]}}